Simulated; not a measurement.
{"formula": "C2H3ClCu2N4S", "space_group": "C2/c", "property": "relaxed structure and formation energy", "method": {"name": "r²SCAN+rVV10", "program": "dft", "known_error": "On molecular and organic crystals with hydrogen in our tests, none with a Hubbard U, it put 14 formation energies 0.1 eV per atom below their measured enthalpies, and made volumes 5% too small, on average. Its competing phases and elements may have used any of our builds. Put on one zero, their energies agreed within 0.13 meV per atom in nine of ten, but about one magnetic run in fifty ended in another state."}, "notes": ["The hull is built from a list of measured and predicted phases of these elements, in the same method. Most of those were relaxed by a learned potential and then loosely by DFT, which in a few left the potential's cell as it was.", "In our tests the cohesive energies of 22 transition metals missed by 0.4 eV per atom on average, and a compound carries its elements' errors in proportion.", "The formation energy leaves out zero-point energy, which matters with so much hydrogen.", "An organic compound can lie far above the hull and still keep, since its bonds change only over high barriers.", "The groups are judged by their atoms' distances, and leave out bonds to metals.", "A label such as Cu1 counts that element's sites, in the structure's order.", "The formation energy is relative to fcc Cu, graphite, N₂ molecules, H₂ molecules, orthorhombic S₈ and Cl₂ molecules.", "Our list of phases has no other structure of this formula, so none was compared.", "r²SCAN binds monovalent Cu in halides too weakly against divalent Cu and the metal, by 0.3 to 0.5 eV for each Cu atom in our tests against measurement. So it makes the real CuCl, CuBr and CuI unstable, and halides with less Cu too stable.", "r²SCAN+rVV10 puts Cu's and Ag's filled d levels too high, so such a compound's gap is typically 0.6 to 1.1 eV too narrow, and can close."], "structure": {"cell": {"a": 11.388, "b": 6.917, "c": 17.15, "beta": 102.66}, "sites": [["Cu", "8f", 0.1365, 0.118, 0.0025], ["Cu", "8f", 0.1363, 0.2768, 0.8099], ["C", "8f", 0.0986, 0.3307, 0.4004], ["C", "8f", 0.1901, 0.1318, 0.6505], ["N", "8f", 0.009, 0.2028, 0.6521], ["N", "8f", 0.0116, 0.1477, 0.5793], ["N", "8f", 0.12, 0.1952, 0.6982], ["N", "8f", 0.1251, 0.0963, 0.5767], ["H", "8f", 0.0011, 0.3455, 0.3816], ["H", "8f", 0.1232, 0.1807, 0.4149], ["H", "8f", 0.1324, 0.4252, 0.4511], ["S", "8f", 0.156, 0.4021, 0.3143], ["Cl", "8f", 0.2212, 0.3709, 0.087]], "relaxed_in": "r²SCAN+rVV10", "before_relaxation": {"source": "a measured one from the Crystallography Open Database", "space_group": "C2/c", "cell": {"a": 11.467, "b": 7.173, "c": 17.298, "beta": 102.96}, "sites": [["Cu", "8f", 0.1421, 0.1144, 0.0018], ["Cu", "8f", 0.1422, 0.2668, 0.8127], ["C", "8f", 0.0982, 0.3312, 0.397], ["C", "8f", 0.1907, 0.1267, 0.6519], ["N", "8f", 0.0111, 0.1997, 0.6524], ["N", "8f", 0.0131, 0.1401, 0.5813], ["N", "8f", 0.1226, 0.1934, 0.6988], ["N", "8f", 0.1259, 0.0897, 0.5789], ["H", "8f", 0.0124, 0.3336, 0.3832], ["H", "8f", 0.1251, 0.2062, 0.4108], ["H", "8f", 0.1267, 0.412, 0.4415], ["S", "8f", 0.1559, 0.4096, 0.3133], ["Cl", "8f", 0.2169, 0.3762, 0.0852]]}}, "values": {"formation_energy_eV_per_atom": -0.021, "energy_above_hull_meV_per_atom": 311, "cohesive_energy_eV_per_atom": 4.19, "band_gap_eV": 2.47, "gap_is_direct": false, "least_direct_gap_eV": 2.5, "density_g_per_cm3": 2.8, "volume_Å3_per_atom": 12.67, "magnetic_order": "none", "covalent_groups_of_non_metals_per_formula_unit": {"C2H3N4S": 1}, "dimensions_of_bonding": 3, "is_polar": false, "nearest_neighbours_Å": {"C–H": 1.09, "N–N": 1.31, "C–N": 1.34, "C–S": 1.74, "Cu–N": 1.95, "Cu–Cl": 2.34}, "neighbours": {"Cu1": "2 N at 1.95 and 1.98 Å (112° apart) and 2 Cl at 2.34 and 2.46 Å [CuN₂Cl₂ tetrahedron, angles 97 to 125°]", "Cu2": "2 N at 1.97 and 1.98 Å (110° apart), 1 S at 2.23 Å and 1 Cl at 2.36 Å [CuN₂SCl tetrahedron, angles 97 to 121°]", "C1": "3 H at 1.09 Å and 1 S at 1.81 Å", "C2": "2 N at 1.34 Å (111° apart) and 1 S at 1.74 Å", "N1 and N2": "2 N at 1.31 to 1.35 Å (109 to 110° apart) and 1 Cu at 1.95 to 1.98 Å", "N3 and N4": "1 C at 1.34 Å, 1 N at 1.34 to 1.35 Å (C–N–N 105°) and 1 Cu at 1.97 to 1.98 Å", "H1, H2 and H3": "1 C at 1.09 Å", "S": "2 C at 1.74 and 1.81 Å (101° apart) and 1 Cu at 2.23 Å", "Cl": "3 Cu (1 at 2.34, 1 at 2.36 and 1 at 2.46 Å)"}, "shortest_distances_of_other_pairs_Å": {"Cu–Cu": 3.18}, "lowest_mixture_of_other_formulas": [{"formula": "NH4Cl", "space_group": "P-43m", "share_of_atoms": 0.346, "formation_energy_eV_per_atom": -0.706, "structure_is_from": "the Materials Project"}, {"formula": "N2", "space_group": "P4_2/mnm", "share_of_atoms": 0.25, "formation_energy_eV_per_atom": -0.047, "structure_is_from": "the Materials Project"}, {"formula": "Cu3S2", "space_group": "P-42_1m", "share_of_atoms": 0.192, "formation_energy_eV_per_atom": -0.267, "structure_is_by_analogy": true}, {"formula": "C", "share_of_atoms": 0.154}, {"formula": "Cu3Cl4", "space_group": "I-42m", "share_of_atoms": 0.034, "formation_energy_eV_per_atom": -0.725, "structure_is_from": "OQMD"}, {"formula": "Cu", "share_of_atoms": 0.024}], "energy_above_that_mixture_meV_per_atom": 311}, "measured": ["Measured at an unlisted temperature: a = 11.467 Å, b = 7.173 Å, c = 17.298 Å and β = 102.96° (Liu et al., CrystEngComm, 2015; COD 7219213). The relaxed volume is 4.9% smaller. In the measured cell, the relaxed fractional coordinates put every atom but H within 0.11 Å of its measured place, and every H within 0.20 Å. A measured place of H is often rough, above all where it was found with X-rays, which hardly see H and put it too near the atom that it is bonded to.", "Measured: volume 13.33 Å³/atom (296 K, diffraction)."], "notes_on_the_results": {"notes": ["DFT reaches this structure both by itself and after a learned potential has taken the relaxation's first steps. No distortion of lower symmetry was looked for, except any that an order of spins or orbitals brings, so the crystal may be unstable against one.", "Through its 2 N and 2 Cl, Cu1 shares an edge with 1 Cu, and corners with 2 Cu (Cu–Cl–Cu 92 to 105°). Through its 2 N, 1 S and 1 Cl, Cu2 shares corners with 2 Cu (Cu–Cl–Cu 92 to 105°). That count leaves out C.", "The relaxed crystal is itself among the listed phases, and the Materials Project or the COD lists a sample in its space group.", "No moments survive from a start with parallel spins.", "The band gap is indirect, from Γ to a point near k = (0, 0.46, 0). The least direct gap lies at the zone-boundary point k = (1, 0, 0). Here k is in the reciprocal axes of the conventional cell."]}, "run_times": {"relaxation_and_ground_state": ["The learned potential PET-MAD, first guess at the structure, which DFT may not use (52 atoms): 23 s on 4 vCPUs (Intel Xeon).", "r²SCAN+rVV10 single point, 3 runs (52 atoms): from 13 s (15 k-points, spin-polarised) to 22 s (72 k-points) on 16 vCPUs (AMD EPYC), summing to 53 s.", "r²SCAN+rVV10 relaxation, 3 runs (52 atoms): from 11 s (15 k-points, 2 steps) to 39 s (15 k-points, 11 steps) on 16 vCPUs (AMD EPYC), summing to 69 s.", "r²SCAN+rVV10 single point with band energies, 2 runs (52 atoms, 15 k-points): 18 s (bands at 26 k-points) and 27 s (bands at 51 k-points) on 16 vCPUs (AMD EPYC).", "Together these used 46 vCPU-minutes."]}}